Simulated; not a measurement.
{"formula": "Ta4Pd3Se12", "space_group": "C2/m", "property": "orbital make-up of the electronic states", "method": {"name": "r²SCAN+rVV10, with Löwdin's projections of the states", "program": "our DFT code", "known_error": "In our tests on 61 crystals, our DFT code and VASP agreed within 0.05 eV on a centre and 1 point on a share nine times in ten, but another choice of orbitals often changes a share by 10 to 60% of itself, and typically moves a centre by 0.1 eV, or by 0.3 for an early metal's d and 0.7 for a metal's p."}, "notes": ["Our DFT code projects the states on free atoms' orbitals, made orthogonal by Löwdin's method, and our own script averages over energy, so counts and shares are approximate.", "A shell's centre is the mean energy of the middle 80% of its filled states, over all its element's atoms, and its marks are the means around their 10% and 90% points. Its count includes its share of the bonds, so a formally empty shell has one too.", "Energies are from the Fermi level, and states are counted down to −12 eV, or −17 for Ta 5d and Se 4p. A shell may have gaps between its marks, so its centre is a mean and needn't be a level. Weight in a distant band can pull a mark far out, and the centre too.", "Densities of states are of both spins, and are converged to about 5%, except beside narrow peaks and in dips. Those at the Fermi level are averaged over about 0.1 eV, so beside a steep edge they take in its tail.", "The rest of the states lies in shells that aren't named, such as most elements' outer s, or in no orbital, as between the atoms. Most metals' empty p shells aren't projected on, so their neighbours' counts and shares take in part of that weight.", "These states are calculated without spin–orbit coupling, which would split Se 4p and Ta 5d."], "values": {"filled_shells": {"Pd 4d": {"electrons_per_atom": 8.9, "centre_eV": -3.94, "lower_mark_eV": -5.8, "upper_mark_eV": -1.9}, "Ta 5d": {"electrons_per_atom": 3.8, "centre_eV": null, "lower_mark_eV": null, "upper_mark_eV": -1.4}, "Se 4p": {"electrons_per_atom": 4.3, "centre_eV": -3.65, "lower_mark_eV": -6.0, "upper_mark_eV": -1.5}}, "states_at_the_fermi_level_per_eV_per_atom": 0.36, "mean_states_per_eV_per_atom_in_ranges_from_the_fermi_level": {"−1.5 to 0 eV": 0.27, "−0.3 to 0 eV": 0.29, "0 to 0.3 eV": 0.32, "0 to 1.5 eV": 0.52}, "shares_at_the_fermi_level_percent": {"Se 4p": 49, "Ta 5d": 28, "Pd 4d": 18, "the rest": 5}, "states_at_the_fermi_level_per_eV_per_atom_of_its_element": {"Pd 4d": 0.41, "Ta 5d": 0.48, "Se 4p": 0.27}}, "structure": {"cell": {"a": 13.343, "b": 3.514, "c": 18.839, "beta": 107.09}, "sites": [["Pd", "2a", 0, 0, 0], ["Pd", "4i", 0.0372, 0, 0.2869], ["Ta", "4i", 0.3465, 0, 0.5893], ["Ta", "4i", 0.4874, 0, 0.8477], ["Se", "4i", 0.0171, 0, 0.416], ["Se", "4i", 0.1205, 0, 0.9238], ["Se", "4i", 0.1367, 0, 0.1189], ["Se", "4i", 0.3047, 0, 0.4408], ["Se", "4i", 0.3255, 0, 0.7212], ["Se", "4i", 0.3994, 0, 0.2378]], "relaxed_in": "r²SCAN+rVV10", "starting_structure": "a calculated one from the Open Quantum Materials Database"}, "ground_state": {"method": "r²SCAN+rVV10", "program": "our DFT code", "energy_above_hull_meV_per_atom": 29, "magnetic_order": "none"}, "notes_on_the_results": {"notes": ["Part of Ta 5d lies far down, among the s bands, which pull its lower mark down to −9.5 eV, and can pull its centre too, which comes out at −3.76 eV, so neither is given as a value.", "Within 1.5 eV of the Fermi level the density of states, per eV and atom and averaged over about 0.1 eV, is highest (0.82) at +1.00 eV. Within 1.5 eV of the Fermi level it is lowest (0.064) at −0.65 eV."]}, "run_times": {"this_property": ["Our DFT code, r²SCAN+rVV10 single point with density of states (19 atoms, 11×11×11 k-mesh, 19×19×19 k-mesh for the density of states): 23 min on 16 vCPUs (Intel Xeon)."]}}